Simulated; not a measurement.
{"formula": "CeO2", "space_group": "Fm-3m", "property": "a dopant's or impurity's charge states, levels and formation energy", "of": {"defect": "interstitial Mg"}, "series": ["Guests between the atoms in CeO2 (Fm-3m)", "Mg between the atoms in different crystals"], "results": {"r²SCAN": {"method": {"name": "r²SCAN supercell at one k-point, searched from several starting structures in PBEsol, corrected for its size, and set against HSE06's band edges, with the energies of the states that are stable or nearly so from a larger supercell of 117 atoms", "program": "VASP 6.6.1 for the supercells and the alignment of the band edges, and our DFT code for the host's permittivities, gap in HSE06 and competing phases, with our own scripts for the search, the relaxations and the size correction", "known_error": "As it's run here, against 10 measured levels of interstitials (all in Si or Ge), this method was 0.08 eV off on average, or 7% of the gap (18% at worst), where guessing mid-gap is 27% off. Any that it didn't find in the gap (2) count as at its edge. That passed our mark. The tests of the method as it's run here weren't blind: the calculation, and our rules for which values count, were refined after results on those cases had been seen, though nothing was fitted to them. Formation energies were checked only for 8 interstitial 3d metals in Si, and were 0.43 eV (16%) from measured ones on average, and mostly too low.", "formation_energies": "They are VASP's, all raised by 0.04 eV, which is our DFT code's difference from it on single points at a charge of +2, each with its own elements. That is because VASP's PAW files here are lighter."}, "values": {"host_band_gap_in_HSE06_eV": 3.63, "stable_charges": [2, 1, 0], "further_charges_may_be_stable": true, "transition_levels": [{"charges": "+2/+1", "above_valence_band_eV": null, "below_conduction_band_eV": null}, {"charges": "+1/0", "above_valence_band_eV": null, "below_conduction_band_eV": null}], "formation_energy_with_fermi_level_at_valence_band_top_eV": {"+2": -2.58, "+1": null, "0": null}, "formation_energy_with_fermi_level_in_mid_gap_eV": 1.04, "growth_for_these_energies": {"favours_the_defect": "most", "chemical_potentials_from_elements_at_0_K_eV": {"Mg": -2.66}, "in_equilibrium_with": ["solid MgO from the Materials Project", "solid Ce₁₁O₂₀ from the Materials Project"]}, "unpaired_electrons": {"+2": 0, "+1": 1}}, "bader_charges": {"method": "Bader's partition of r²SCAN's density in our DFT code, on VASP's structures and spins, in units of e. They are usually much smaller than formal charges.", "by_the_cell's_charge": {"+2": {"guest": 1.73, "nearest_neighbours": [{"element": "O", "count": 8, "mean_charge": -1.26, "in_the_perfect_crystal": -1.2}]}}}, "second_code": {"method": "Our DFT code repeated the stable states in r²SCAN as single points on VASP's structures and spins, with its own PAW files and its own energies of the elements. It then searched each for a lower electronic state, with the spin free and the atoms held. The structures, the band edges, any change in a larger supercell and any hydrogen-like estimate are taken from the first calculation, so those aren't checked. For a localised carrier only the closed shell at its structure was repeated, since its energy is taken from that.", "formation_energy_from_the_elements_in_mid_gap": {"VASP_eV": -1.65, "dft_eV": -1.62, "difference_as_percent": 2.1}, "search_by_charge": {"+2": "It found no state more than 0.05 eV lower."}}}, "HSE06": {"method": {"name": "HSE06 supercell at one k-point, with the atoms relaxed from where r²SCAN left them after a search in PBEsol, and corrected for its size, with r²SCAN's changes of energy in a larger supercell of 117 atoms", "program": "Our DFT code, after the semilocal runs in VASP 6.6.1, with our own scripts for the search, the relaxations and the size correction", "known_error": "As it's run here, against 9 measured levels of interstitials (all in Si or Ge), this method was 0.13 eV off on average, or 12% of the gap (28% at worst), where guessing mid-gap is 26% off. Any that it didn't find in the gap (2) count as at its edge. That missed our pass mark, since it lacked over a fifth of the levels. It gave no value for 1 more. The tests of the method as it's run here weren't blind: the calculation, and our rules for which values count, were refined after results on those cases had been seen, though nothing was fitted to them."}, "values": {"host_band_gap_eV": 3.63, "stable_charges": null, "transition_levels": [{"charges": "+2/+1", "above_valence_band_eV": null, "below_conduction_band_eV": null}, {"charges": "+1/0", "above_valence_band_eV": null, "below_conduction_band_eV": null}]}}, "DD-RSH-CAM": {"method": {"name": "DD-RSH-CAM supercell at one k-point, with the atoms relaxed from where r²SCAN left them after a search in PBEsol, and corrected for its size, with r²SCAN's changes of energy in a larger supercell of 117 atoms", "program": "Our DFT code, after the semilocal runs in VASP 6.6.1, with our own scripts for the search, the relaxations and the size correction", "known_error": "As it's run here, against 9 measured levels of interstitials (all in Si or Ge), this method was 0.23 eV off on average, or 20% of the gap (54% at worst), and mostly too high, where guessing mid-gap is 26% off. Any that it didn't find in the gap (2) count as at its edge. That missed our pass mark, since it lacked over a fifth of the levels. It gave no value for 1 more. The tests of the method as it's run here weren't blind: the calculation, and our rules for which values count, were refined after results on those cases had been seen, though nothing was fitted to them."}, "values": {"host_band_gap_eV": 5.13, "stable_charges": null, "transition_levels": [{"charges": "+2/+1", "above_valence_band_eV": null, "below_conduction_band_eV": null}, {"charges": "+1/0", "above_valence_band_eV": null, "below_conduction_band_eV": null}]}}}, "agreement": "This defect has settled charges or levels only in r²SCAN, so no other functional confirms them.", "formation_energy_from_the_elements_in_mid_gap": {"about": "The guest comes from its element at 0 K, and any atom that it replaces returns to its own, so no compound limits their chemical potentials. The Fermi level is in the middle of HSE06's gap, and each method has its own lowest charge there. The elements have r²SCAN's structures and magnetic orders in each method, but for weak moments and moves worth under 0.05 eV, and any change that r²SCAN found in a larger supercell is added in each. Unless it's noted otherwise, the r²SCAN and rev-vdW-DF2 values are VASP's, shifted by our DFT code's difference from it on single points in r²SCAN. The HSE06 value comes from the same code and supercells as its levels, with no dispersion forces. The rev-vdW-DF2 value comes from single points in VASP on r²SCAN's structures and spins, at each charge within 0.5 eV of the lowest in r²SCAN. HSE06's and rev-vdW-DF2's formation energies haven't been checked against measurements.", "r²SCAN": {"program": "VASP, shifted towards our DFT code", "charge": 2, "energy_eV": -1.62}, "HSE06": {"program": "our DFT code", "charge": 2, "energy_eV": -1.82, "by_charge_with_fermi_level_at_valence_band_top_eV": {"+2": -5.45}}, "rev-vdW-DF2": {"program": "VASP, shifted towards our DFT code", "charge": 2, "energy_eV": -1.36}, "agreement": {"on_the_sign": "they agree", "spread_eV": 0.46, "spread_as_percent_of_the_mean_size": 29}}, "explaining_quantities": {"about": "These are for the first supercell, and the charges that came out stable, except those whose energy is only an estimate. Each functional relaxes from the last one's structure, and stops once it's predicted to gain under 8 meV more (16 in r²SCAN, after its first step), so distances may be a few hundredths of an Å off its own minimum, or still the last one's. One k-point can split bonds that should be equal, by as much as 6% for a soft centre in a narrow gap, and so a splitting of that size doesn't show a real distortion. A guest's move off its site may be false too. Orbitals are Kohn–Sham ones at the supercell's one k-point, which misses the band edges, and count from that functional's own valence-band top with no correction for the cell's charge, so they aren't transition levels. The nearest atoms needn't all be bonded.", "host_band_edges_on_r²SCAN's_structure_with_the_mean_potentials_aligned": {"r²SCAN": {"valence_band_top_eV": 0.0, "conduction_band_bottom_eV": 2.16}, "HSE06": {"valence_band_top_eV": -0.56, "conduction_band_bottom_eV": 3.07}}, "host_static_permittivity_in_r²SCAN_principal_values": [28.2, 28.2, 28.2], "r²SCAN": {"moments_and_shares": "within VASP's atomic spheres", "by_charge": {"+2": {"no_atom_moved_in_this_functional": true, "nearest_atoms_Å": {"O": [2.25, 2.25, 2.27, 2.27, 2.27, 2.27, 2.29, 2.29]}, "largest_move_of_a_host_atom_Å": 0.16, "the_cell's_moment_μB": 0, "highest_filled_orbital": {"eV": -0.17, "percent_on_the_guest": 0}, "lowest_empty_orbital": {"eV": 2.17, "percent_on_the_guest": 0}}, "+1": {"is_settled": false, "nearest_atoms_Å": {"O": [2.25, 2.25, 2.27, 2.27, 2.27, 2.27, 2.29, 2.29]}, "largest_move_of_a_host_atom_Å": 0.17, "percent_of_the_trapped_carrier_on_the_guest": 0}}}, "HSE06": {"moments_and_shares": "Hirshfeld's and Voronoi's, in our DFT code", "by_charge": {"+2": {"is_settled": false, "nearest_atoms_Å": {"O": [2.25, 2.25, 2.26, 2.27, 2.27, 2.27, 2.28, 2.28]}, "largest_move_of_a_host_atom_Å": 0.16, "the_cell's_moment_μB": 0, "highest_filled_orbital": {"eV": -0.16, "percent_on_the_guest": 1}, "lowest_empty_orbital": {"eV": 3.68, "percent_on_the_guest": 0}}, "+1": {"is_settled": false, "nearest_atoms_Å": {"O": [2.26, 2.26, 2.28, 2.28, 2.28, 2.29, 2.3, 2.3]}, "largest_move_of_a_host_atom_Å": 0.17, "the_cell's_moment_μB": 1, "moment_on_the_guest_μB": 0.01, "highest_filled_orbital": {"eV": 2.96, "percent_on_the_guest": 0}, "lowest_empty_orbital": {"eV": 3.68, "percent_on_the_guest": 0}}}}, "DD-RSH-CAM": {"moments_and_shares": "Hirshfeld's and Voronoi's, in our DFT code", "by_charge": {"+2": {"is_settled": false, "nearest_atoms_Å": {"O": [2.25, 2.25, 2.26, 2.26, 2.27, 2.27, 2.28, 2.28]}, "largest_move_of_a_host_atom_Å": 0.16, "the_cell's_moment_μB": 0, "highest_filled_orbital": {"eV": -0.15, "percent_on_the_guest": 1}, "lowest_empty_orbital": {"eV": 5.15, "percent_on_the_guest": 0}}, "+1": {"is_settled": false, "nearest_atoms_Å": {"O": [2.25, 2.26, 2.28, 2.28, 2.28, 2.29, 2.31, 2.32]}, "largest_move_of_a_host_atom_Å": 0.17, "the_cell's_moment_μB": 1, "moment_on_the_guest_μB": 0.01, "highest_filled_orbital": {"eV": 2.1, "percent_on_the_guest": 0}, "lowest_empty_orbital": {"eV": 5.14, "percent_on_the_guest": 0}}}}}, "structure": {"host": {"relaxed_in": "r²SCAN", "relaxed_by": "our DFT code", "cell": {"a": 5.438}, "sites": [["Ce", "4a", 0, 0, 0], ["O", "8c", 0.25, 0.25, 0.25]], "starting_structure": "a measured one from the Crystallography Open Database"}, "defect_in_r²SCAN": {"supercell_vectors_Å": [[-2.719, 5.438, 8.156], [8.156, 5.438, 2.719], [-8.156, 5.438, -2.719]], "the_16_nearest_atoms_from_the_guest_by_charge_Å": {"+2": [["O", 1.31, -1.3, -1.29], ["O", -1.3, 1.3, -1.3], ["O", 1.32, 1.31, -1.29], ["O", -1.31, -1.31, -1.31], ["O", 1.3, 1.3, 1.33], ["O", -1.32, -1.3, 1.31], ["O", 1.31, -1.32, 1.34], ["O", -1.32, 1.31, 1.32], ["Ce", 0.01, 0.0, -2.87], ["Ce", 0.0, 2.87, 0.01], ["Ce", 0.0, -2.87, 0.01], ["Ce", 2.87, 0.0, 0.02], ["Ce", -2.87, 0.0, 0.0], ["Ce", -0.01, 0.0, 2.88], ["O", 1.37, -1.37, -4.08], ["O", -1.36, 4.08, -1.35]], "+1, not settled": [["O", 1.33, -1.32, -1.25], ["O", -1.32, 1.32, -1.26], ["O", -1.31, -1.3, 1.32], ["O", 1.29, 1.3, 1.34], ["O", 1.34, 1.33, -1.26], ["O", -1.33, -1.33, -1.27], ["O", -1.32, 1.31, 1.34], ["O", 1.3, -1.31, 1.35], ["Ce", -0.01, 2.86, 0.01], ["Ce", 2.86, 0.0, 0.02], ["Ce", -0.01, -2.86, 0.01], ["Ce", -2.87, 0.0, 0.01], ["Ce", 0.0, 0.0, -2.88], ["Ce", -0.01, 0.0, 2.88], ["O", 1.36, -4.09, -1.35], ["O", 1.35, 4.09, -1.35]]}}}, "notes": {"on all the methods": ["Charges from +2 to 0 were calculated, in a supercell of 60 atoms whose images lie 10.2 Å apart. There, at one mean-value k-point, away from Γ, VASP relaxed eight defect structures with PBEsol, and then, with r²SCAN, the best at each charge that the defect held. A relaxation stops, often at its first step in the second functional, once it is predicted to gain under 4 meV more in the first or 8 meV in the second (16 after its first step), and that gain is counted. One that runs out of steps may have up to 50 meV left. The size correction (after Kumagai and Oba) uses a static permittivity of 28. Of the structures in PBEsol, 4 began from random places, at a charge of +2. Where PBEsol left other forms near the best there, the lowest few were relaxed in r²SCAN too. That stage found no clearly lower state that is counted.", "Much of the conduction-band bottom lies on Ce, whose 4f levels r²SCAN misplaces, so the defect's levels are less sure than usual.", "Only its likeliest places and some random ones were calculated, so a lower one may have been missed.", "A guest that takes a host atom's site, and leaves that atom between the others, can count as this defect too, but the search often misses such forms. The values aren't compared with those of the two as separate defects, which may cost less.", "Only the nearest neighbours are listed, so longer bonds may be left out.", "Every value leaves out spin–orbit coupling, which in r²SCAN narrows the host's gap by 0.07 eV (3%).", "The host was relaxed with its symmetry kept. On a coarser k-mesh that both codes took, VASP's gap with the supercell's PAW files differs from our DFT code's in HSE06 by −0.149 eV (−4.1%), and in DD-RSH-CAM by −0.248 eV (−4.8%). The conduction-band bottom is set by our DFT code's gap, so depths below it from VASP's cells would change by as much against VASP's own.", "DD-RSH-CAM's share of exact exchange comes from the electronic permittivity in r²SCAN, and wasn't made self-consistent. Fitted to the screening in the random-phase approximation on r²SCAN's bands, its inverse range is 1.46 Å⁻¹.", "The search can still miss a lower structure. In 91 settled defects of a random sample, twelve further random starting structures at each charge that they held lowered the least energy at some Fermi level by over 0.1 eV in 11, in r²SCAN's first supercell. The median of those falls was 0.4 eV (17% of the gap), and the largest 1.9 eV. Counting unstable charges too, 27 of 424 states fell by over 0.1 eV. This record's values include no such further random structures.", "To scale any error here, 0.1 eV is 2.8% of this crystal's gap in HSE06. The tests and other runs of ours that the methods' notes cite mostly used earlier builds of the programs."], "on r²SCAN": ["Aligned by the mean electrostatic potential, HSE06's valence-band top lies 0.56 eV below r²SCAN's, and its conduction-band bottom 0.91 eV above r²SCAN's, whose gap is 2.16 eV with the supercell's settings. Unless it is said below, a deep level stays put while those edges move, so its depth changes by that edge's shift.", "With r²SCAN, VASP also relaxed the states that are stable or nearly so in a larger supercell, of 117 atoms whose images lie 12.8 Å apart, and corrected them likewise. That changed their energies by +0.02 eV at +2 and −0.04 eV at +1 with the electron trapped. The results include those changes, while the structures and the relaxation that follows a capture are the first cell's. Any other charge takes the change of the nearest one that was repeated without a trapped carrier. Counting from the valence-band top, the first cell alone gave (+2/+1) at 3.30 eV; (+1/0) not settled. Not all of that is settled.", "It isn't known whether the defect can turn negative.", "At a charge of +2, it has 8 O at 2.25 to 2.29 Å. At a charge of +1 the defect has the localised electron. 80% of its orbital is on one Ce. The Ce's 8 bonds to O, of 2.28 to 2.43 Å, lengthen by 0.05 Å.", "From its element at 0 K, whatever else that would form, it costs 2.66 eV less.", "The following capture's numbers are only for information, and aren't settled, since the energy of one of its two charges isn't. At a charge of +1 the defect can capture a hole from the valence-band top, which frees 3.24 eV. The atoms then move, by 0.7 amu^½ Å in mass-weighted distance, and give 0.44 eV to phonons, so the emission peaks at 2.80 eV. Of that relaxation, 0.25 eV is the correction for the cell's size, mostly for the ions' polarisation beyond it. The motion and its forces are only those within the cell. By the forces that set off that motion, the phonons' mean energy is 65 meV, and so the Huang–Rhys factor is 6.8. That makes the band 0.40 eV wide at half its height in the cold, and 0.43 eV at 300 K. The two states' parabolas cross 4.5 eV up, which is the classical barrier to capture without light. Any error in HSE06's gap passes into these energies.", "An electron traps itself beside it by 0.39 eV, and in the perfect crystal by 0.25 eV, so the defect hardly binds it, and the energy and levels at a charge of +1 aren't counted.", "These numbers aren't settled, and are only for information. With the Fermi level at the valence-band top, the formation energy came out at 0.66 eV at a charge of +1 and 4.23 eV or less at 0. A bound isn't a run's energy, but that of the next charge with a weakly bound carrier added. A localised carrier's energy is from an orbital of the distorted cell without it, and moves with its band edge from r²SCAN to HSE06. Counted from the valence-band top, the runs put the level (+2/+1) at 3.24 eV.", "O₂ is taken as no richer than at 1000 K and 1 bar, and all else is at 0 K. With the Fermi level less than 1.29 eV above the valence-band top its energy is below zero, so it would form until it had pushed the Fermi level back.", "HSE06 often makes so wide a gap too narrow, by a few tenths of an eV or, in the widest, by over 2 eV, so levels may lie further from one edge or both than is given, and one just inside the true gap may be missed. The edges' error also passes into the formation energies of charged states, and of those with a shallow or localised carrier.", "The chemical potentials rest on energies at 0 K in r²SCAN, by our DFT code, of the elements, the host and any competing phases, each relaxed within its symmetry and searched for lower magnetic states in small cells. Those phases were picked from lists of known and predicted crystals by earlier calculations and learned potentials' estimates, so one may have been missed. Unmeasured cells that seem to be only the host with a little of the guest weren't counted."], "on HSE06": ["Our DFT code then relaxed the perfect cell and two of the defect's structures in HSE06, on the same lattice. The perfect cell's atoms hardly moved. The valence-band top is the perfect cell's highest level, moved by HSE06's step from its k-point to the true top, and the gap of 3.6 eV is HSE06's by our DFT code.", "The study in r²SCAN has these doubts. An electron traps itself beside it by 0.39 eV, and in the perfect crystal by 0.25 eV, so the defect hardly binds it, and the energy and levels at a charge of +1 aren't counted. The hybrid started only from its structures, so a level beside a charge of +1 isn't settled here either.", "At each structure's end our DFT code searched for a lower electronic state, with the net spin free. The atoms were held in that search, so it can miss a state that is lower only once they have moved. For the states that count it found none more than 0.03 eV lower.", "With r²SCAN, VASP also relaxed the states that are stable or nearly so in a larger supercell, of 117 atoms whose images lie 12.8 Å apart, and corrected them likewise. That changed their energies by +0.02 eV at +2 and −0.04 eV at +1. HSE06 wasn't run in that cell, and its energies at those charges are given the same changes. Any other charge takes the change of the nearest one that was repeated without a trapped carrier. Where its own electron is spread and not trapped, that state takes the change of the one without it.", "As the Fermi level rises through the gap, the defect's charge seems to go from +2 to +1, then 0. (+2/+1) isn't settled, and came out 3.08 eV above the valence-band top and 0.55 eV below the conduction-band bottom. (+1/0) isn't settled: at a charge of 0, a further electron may well be held like the one before it, but this method can't show by how much. It isn't known whether the defect can turn negative.", "Counting from the valence-band top, the study from r²SCAN's energies, in the same gap, has (+2/+1) at 3.24 eV; (+1/0) not settled. That study's energy at a charge of +1 isn't plain r²SCAN's, whose self-interaction tends to spread a carrier. The trapped electron's energy is taken from its orbital, as calculated in the same structure without that carrier. Not all of that study's levels are settled.", "At a charge of +2, it has 8 O at 2.25 to 2.28 Å. At a charge of +1, with one unpaired electron and 87% of the atoms' spin on one Ce, it has 8 O at 2.26 to 2.30 Å.", "The defect's own relaxation in HSE06 gained 0.00 eV at +2 and 0.07 eV at +1. With self-interaction taken out, the study in r²SCAN traps an electron 0.39 eV from the conduction-band bottom, at a charge of +1. Methods can differ by half an eV or more on such a carrier, even on one structure.", "The following capture's numbers are only for information, and aren't settled, since its level isn't. At a charge of +1 the defect can capture a hole from the valence-band top, which frees 3.08 eV. The atoms then move, by 1.1 amu^½ Å in mass-weighted distance, and give 0.78 eV to phonons, so the emission peaks at 2.30 eV. Of that relaxation, 0.27 eV is the correction for the cell's size, mostly for the ions' polarisation beyond it. The motion and its forces are only those within the cell. By the forces that set off that motion, the phonons' mean energy is 66 meV, and so the Huang–Rhys factor is 12. That makes the band 0.53 eV wide at half its height in the cold, and 0.58 eV at 300 K. The two states' parabolas cross 1.7 eV up, which is the classical barrier to capture without light. Any error in HSE06's gap passes into these energies.", "HSE06 often makes so wide a gap too narrow, by a few tenths of an eV or, in the widest, by over 2 eV, so levels may lie further from one edge or both than is given, and one just inside the true gap may be missed."], "on DD-RSH-CAM": ["Our DFT code then relaxed the perfect cell and two of the defect's structures in DD-RSH-CAM, on the same lattice. The perfect cell's atoms hardly moved. The valence-band top is the perfect cell's highest level, moved by DD-RSH-CAM's step from its k-point to the true top, and the gap of 5.1 eV is DD-RSH-CAM's by our DFT code. DD-RSH-CAM's share of exact exchange falls from 100% at short range to 15% at long range, which is the inverse of the crystal's electronic permittivity, and is half way between at 0.3 Å. Where a band edge is made of f levels, DD-RSH-CAM's gap can be far too wide. In our tests of CeO₂ and ThO₂, whose f shells are empty, it is 5.0 and 7.3 eV, where HSE06 gives 3.6 and 6.1.", "The study in r²SCAN has these doubts. An electron traps itself beside it by 0.39 eV, and in the perfect crystal by 0.25 eV, so the defect hardly binds it, and the energy and levels at a charge of +1 aren't counted. The hybrid started only from its structures, so a level beside a charge of +1 isn't settled here either.", "At each structure's end our DFT code searched for a lower electronic state, with the net spin free. The atoms were held in that search, so it can miss a state that is lower only once they have moved. For the states that count it found none more than 0.03 eV lower.", "With r²SCAN, VASP also relaxed the states that are stable or nearly so in a larger supercell, of 117 atoms whose images lie 12.8 Å apart, and corrected them likewise. That changed their energies by +0.02 eV at +2 and −0.04 eV at +1. DD-RSH-CAM wasn't run in that cell, and its energies at those charges are given the same changes. Any other charge takes the change of the nearest one that was repeated without a trapped carrier. Where its own electron is spread and not trapped, that state takes the change of the one without it.", "As the Fermi level rises through the gap, the defect's charge seems to go from +2 to +1, then 0. (+2/+1) isn't settled, and came out 3.53 eV above the valence-band top and 1.61 eV below the conduction-band bottom. (+1/0) isn't settled: at a charge of 0, a further electron may well be held like the one before it, but this method can't show by how much. It isn't known whether the defect can turn negative.", "Counting from the valence-band top, the study from r²SCAN's energies, in HSE06's gap of 3.6 eV, has (+2/+1) at 3.24 eV; (+1/0) not settled. That puts (+2/+1) 0.39 eV below HSE06's conduction-band bottom. That study's energy at a charge of +1 isn't plain r²SCAN's, whose self-interaction tends to spread a carrier. The trapped electron's energy is taken from its orbital, as calculated in the same structure without that carrier. Not all of that study's levels are settled.", "At a charge of +2, it has 8 O at 2.25 to 2.28 Å. At a charge of +1, with one unpaired electron and 97% of the atoms' spin on one Ce, it has 8 O at 2.25 to 2.32 Å.", "The defect's own relaxation in DD-RSH-CAM gained 0.01 eV at +2 and 0.16 eV at +1. With self-interaction taken out, the study in r²SCAN traps an electron 0.39 eV from the conduction-band bottom, at a charge of +1. Methods can differ by half an eV or more on such a carrier, even on one structure.", "The following capture's numbers are only for information, and aren't settled, since its level isn't. At a charge of +1 the defect can capture a hole from the valence-band top, which frees 3.53 eV. The atoms then move, by 1.3 amu^½ Å in mass-weighted distance, and give 1.02 eV to phonons, so the emission peaks at 2.50 eV. Of that relaxation, 0.31 eV is the correction for the cell's size, mostly for the ions' polarisation beyond it. The motion and its forces are only those within the cell. By the forces that set off that motion, the phonons' mean energy is 67 meV, and so the Huang–Rhys factor is 15. That makes the band 0.62 eV wide at half its height in the cold, and 0.66 eV at 300 K. The two states' parabolas cross 1.5 eV up, which is the classical barrier to capture without light. Any error in DD-RSH-CAM's gap passes into these energies."]}, "run_times": ["HSE06 single point, with a search for lower states, in our DFT code, 2 runs (60 to 61 atoms): 189 to 368 s each on 8 vCPUs (AMD EPYC).", "HSE06 relaxation, with a search for lower states, in our DFT code, 3 runs (60 to 61 atoms): 157 to 6,424 s each on 8 vCPUs (AMD EPYC, Intel Xeon).", "HSE06 band edges of the host in our DFT code (3 atoms): 9 s on 16 vCPUs (AMD EPYC).", "DD-RSH-CAM single point, with a search for lower states, in our DFT code, 2 runs (60 to 61 atoms): 225 to 804 s each on 8 vCPUs (AMD EPYC).", "DD-RSH-CAM relaxation, with a search for lower states, in our DFT code, 3 runs (60 to 61 atoms): 226 to 4,526 s each on 8 vCPUs (AMD EPYC).", "DD-RSH-CAM band edges of the host in our DFT code (3 atoms): 10 s on 16 vCPUs (AMD EPYC).", "HSE06 single point of a reference in our DFT code (2 atoms): 24 s on 8 vCPUs (AMD EPYC).", "r²SCAN single point, with a search for lower states, in our DFT code, 3 runs (60 to 61 atoms): 41 to 49 s each on 8 vCPUs (AMD EPYC).", "r²SCAN single point of a reference in our DFT code (2 atoms): 4 s on 8 vCPUs (AMD EPYC)."]}